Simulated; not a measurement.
{"formula": "Mg2Au3", "space_group": "Fdd2", "property": "Bader charges", "method": {"name": "r²SCAN, with Bader's analysis of the density", "program": "our DFT code", "known_error": "In our tests on over 100 crystals, our DFT code's and VASP's mean charges of an element differed by 0.01 e in the median, and by about 0.3 e at most, in perchlorates, where our DFT code's match a calculation with all the electrons."}, "notes": ["Sites are numbered by element in the order of the structure's list, and are given only where an element's atoms differ by 0.05 e or more.", "A Bader charge is not an oxidation state: in a salt it's usually smaller, and in an alloy it also counts how the atoms share the space.", "Our own script averages the atoms' charges, and gives any maximum of the density on a bond between two like atoms of a non-metal or metalloid to those atoms.", "Electrons between the atoms, as in an electride, count as an atom's unless the density has a maximum there.", "The values leave out spin–orbit coupling."], "caution": "The crystal's structure or ground state is in some doubt; see the notes after the results.", "structure": {"cell": {"a": 9.63, "b": 13.869, "c": 5.246}, "sites": [["Mg", "16b", 0.0347, 0.1965, 0], ["Au", "8a", 0, 0, 0.0585], ["Au", "16b", 0.0412, 0.1072, 0.5275]], "relaxed_in": "r²SCAN", "starting_structure": "a calculated one from the Alexandria database"}, "values": {"mean_charges_e": {"Mg": 1.62, "Au": -1.08}, "charges_of_unlike_sites_e": {"Au1": -1.17, "Au2": -1.03}, "mean_basin_volumes_Å3": {"Mg": 5.7, "Au": 25.4}}, "ground_state": {"method": "r²SCAN", "program": "our DFT code", "energy_above_hull_meV_per_atom": 30, "magnetic_order": "none"}, "notes_on_the_results": {"notes": ["The remaining notes are on the crystal's structure and ground state.", "The crystal lies 30 meV per atom above another structure of this formula, one from Alexandria in space group I4/mmm."]}, "run_times": {"this_property": ["Our DFT code, r²SCAN single point with Bader charges (10 atoms, 500 k-points): 26 s on 4 vCPUs (AMD EPYC)."]}}